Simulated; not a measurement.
{"formula": "Tl2ReI2Cl4", "space_group": "C2/m", "property": "relaxed structure and formation energy", "method": {"name": "r²SCAN+rVV10", "program": "our DFT code"}, "notes": ["A learned potential took the relaxation's first steps, and DFT finished it. No distortion of lower symmetry was looked for, except any that an order of spins or orbitals brings, so the crystal may be unstable against one.", "The values with spin–orbit coupling rest on a further run, with no atom moved and the spins started along c. All the others leave it out. In our tests on six compounds, our DFT code and VASP differed by 0.01 eV per atom on average in the coupling's effect on the formation energy.", "The hull is built from a list of measured and predicted phases of these elements, in the same method. Most of those were relaxed by a learned potential and then loosely by DFT, which in a few left the potential's cell as it was.", "In our tests the cohesive energies of 22 transition metals missed by 0.4 eV per atom on average, and a compound carries its elements' errors in proportion.", "Without spin–orbit coupling, which lowers free atoms of Tl, Pb, Bi and Po, the cohesive energy is too high.", "The formation energy is relative to hcp Tl, hcp Re, solid I₂ and Cl₂ molecules.", "Our list of phases has no other structure of this formula, so none was compared.", "Its gap is called direct or indirect in the zone of the magnetic cell, which is twice as large as the crystal's primitive cell and folds its bands.", "Without a U, the gap in r²SCAN+rVV10 of a compound with moments on an open d shell can be several times too narrow.", "With spin–orbit coupling a gap in r²SCAN+rVV10 is usually too narrow, so it needn't be nearer the real one than the gap without.", "The magnetic orders were compared without spin–orbit coupling, which is strong on Re, and can change which is lowest.", "r²SCAN+rVV10 can choose the wrong magnetic order, or give one to a crystal that really has none."], "structure": {"cell": {"a": 12.802, "b": 7.081, "c": 7.187, "beta": 124.34}, "sites": [["Tl", "4i", 0.25, 0, 0.7942], ["Re", "2a", 0, 0, 0], ["I", "4i", 0.2555, 0, 0.3081], ["Cl", "8j", 0.0221, 0.2347, 0.7917]], "relaxed_in": "r²SCAN+rVV10", "before_relaxation": {"source": "a calculated one from the Alexandria database", "space_group": "C2/m", "cell": {"a": 13.142, "b": 7.297, "c": 7.436, "beta": 122.5}, "sites": [["Tl", "4i", 0.2561, 0, 0.8089], ["Re", "2a", 0, 0, 0], ["I", "4i", 0.2434, 0, 0.3052], ["Cl", "8j", 0.0316, 0.2292, 0.8087]]}}, "values": {"formation_energy_eV_per_atom": -0.882, "energy_above_hull_meV_per_atom": 16, "cohesive_energy_eV_per_atom": 3.2, "band_gap_eV": 1.59, "gap_is_direct": false, "least_direct_gap_eV": 1.65, "density_g_per_cm3": 6.12, "volume_Å3_per_atom": 29.89, "magnetic_order": "antiferromagnetic", "kind_of_order_is_decided_in_this_method": true, "net_moment_μB_per_formula_unit": 0.0, "formation_energy_with_spin_orbit_eV_per_atom": -0.831, "band_gap_with_spin_orbit_eV": 1.39, "dimensions_of_bonding": 3, "is_polar": false, "nearest_neighbours_Å": {"Re–Cl": 2.36, "Re–I": 2.73, "Tl–Cl": 3.33}, "neighbours": {"Tl": "8 Cl (4 at 3.33 to 3.35 and 4 at 3.97 to 4.01 Å) and 4 I (1 at 3.53, 2 at 3.61 and 1 at 3.65 Å)", "Re": "4 Cl at 2.36 Å and 2 I at 2.73 Å [ReCl₄I₂ octahedron]", "I": "1 Re at 2.73 Å and 4 Tl (1 at 3.53, 2 at 3.61 and 1 at 3.65 Å)", "Cl": "1 Re at 2.36 Å and 4 Tl (2 at 3.33 to 3.35 and 2 at 3.97 to 4.01 Å)"}, "lowest_mixture_of_other_formulas": [{"formula": "Tl2ReCl6", "space_group": "Fm-3m", "share_of_atoms": 0.667, "formation_energy_eV_per_atom": -1.159, "structure_is_from": "Alexandria"}, {"formula": "Tl2ReI6", "space_group": "P2_1/c", "share_of_atoms": 0.333, "formation_energy_eV_per_atom": -0.375, "structure_is_from": "our own calculations"}], "energy_above_that_mixture_meV_per_atom": 16}, "notes_on_the_results": {"notes": ["Through its 4 I and 8 Cl, Tl shares faces with 6 Tl and 4 Re, and corners with 12 Tl. Through its 2 I and 4 Cl, Re shares faces with 8 Tl."], "on_the_method": {"known_error": "On compounds with a large volume per atom in our tests, it missed measured formation enthalpies by 0.06 eV per atom and volumes by 1.7% on average. Its competing phases and elements may have used any of our builds. Put on one zero, their energies agreed within 0.13 meV per atom in nine of ten, but about one magnetic run in fifty ended in another state."}}, "run_times": {"relaxation_and_ground_state": ["The learned potential PET-MAD, first guess at the structure, which DFT may not use (9 atoms): 10 s on 4 vCPUs (Intel Xeon).", "Our DFT code, r²SCAN+rVV10 single point, 5 runs (9 atoms, 48 k-points): from 13 s (light settings) to 22 s (spin-polarised) on 4 vCPUs (Intel Xeon), summing to 86 s.", "Our DFT code, r²SCAN+rVV10 single point, 6 runs (18 atoms, 24 k-points, spin-polarised, light settings): 9 to 12 s each on 16 vCPUs (Intel Xeon), summing to 64 s.", "Our DFT code, r²SCAN+rVV10 relaxation, 3 runs (spin-polarised): from 17 s (9 atoms, 48 k-points, 8 steps) to 37 s (18 atoms, 72 k-points, 4 steps) on 16 vCPUs (Intel Xeon), summing to 76 s.", "Our DFT code, r²SCAN+rVV10 single point with band energies, 3 runs (18 atoms, spin-polarised): from 10 s (12 k-points, bands at 10 k-points) to 49 s (72 k-points, bands at 54 k-points) on 16 vCPUs (Intel Xeon), summing to 1.8 min.", "Our DFT code, r²SCAN+rVV10+SOC single point with band energies, 2 runs (18 atoms, 12 k-points): 14 s (bands at 10 k-points) and 56 s (with a search for the band edges over many further k-points) on 16 vCPUs.", "Together these used 91 vCPU-minutes."]}}